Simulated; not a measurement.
{"formula": "AgI", "space_group": "P6_3mc", "property": "lattice thermal conductivity", "of": {"temperature_K": 600}, "method": {"name": "the phonons' Boltzmann equation with three-phonon, four-phonon and isotope scattering, and wave-like tunnelling between branches, on forces from r²SCAN+rVV10", "program": "The DFT code, phono3py 4.13 and FourPhonon 1.3, with our own scripts for the force constants", "known_error": "In our tests near 300 K, some in PBEsol, crystals that were too anharmonic for this method or had imaginary modes came out at 0.3 to 4 times the measured value."}, "notes": ["An element's sites are numbered in the order in which the structure lists them.", "Wavevectors q are in the reciprocal axes of the conventional cell.", "The values leave out spin–orbit coupling.", "The remaining notes are on the crystal's structure and ground state.", "r²SCAN+rVV10 puts Cu's and Ag's filled d levels too high, so such a compound's gap is typically 1 to 2 eV too narrow, and can close.", "With spin–orbit coupling a gap in r²SCAN+rVV10 is usually too narrow, so it needn't be nearer the real one than the gap without."], "caution": "Some of these results are doubtful; see the notes after them.", "values": {"conductivity_W_per_m_K": null}, "structure": {"cell": {"a": 4.443, "c": 14.875}, "sites": [["Ag", "2a", 0, 0, 0], ["Ag", "2b", "1/3", "2/3", 0.1027], ["I", "2a", 0, 0, 0.1923], ["I", "2b", "1/3", "2/3", 0.9102]], "relaxed_in": "r²SCAN+rVV10", "starting_structure": "a calculated one from the Materials Project"}, "ground_state": {"method": "r²SCAN+rVV10", "program": "dft", "energy_above_hull_meV_per_atom": 0, "magnetic_order": "none"}, "notes_on_the_results": {"notes": ["The conductivity isn't settled, since in displacements as large as thermal motion's at 600 K the cubic forces are 46.9% of the harmonic ones, and we trust force constants of the lattice at rest only up to 30%. The fitted force constants give no imaginary phonon.", "Its phonons' widths are on average 62.9% of their frequencies, counting none as over 100%, where we trust this perturbation theory only up to 8%. Without four-phonon scattering, whose calculated rates are unsure once they are so high, the mean width would be 29.0%. Much of the heat would pass by tunnelling between modes, which this method overestimates in a crystal of weakly bound layers, chains or molecules. The solution itself came to 0.22 W/(m K), as a mean over directions. That and the figures below may be far off, and count as no values. In our tests, crystals that were too anharmonic mostly came out at 0.4 to 0.9 times their measured conductivities, but CuI at 4 times. The force constants were fitted to the forces in 108 randomly displaced supercells, with Born charges found by perturbation theory with r²SCAN.", "By direction, the solution came to 0.22 W/(m K) in the plane of a and b, and 0.22 along c. The lowest isn't settled, since much of it is tunnelling between modes, which this method overestimates across weakly bound layers or chains.", "The heat capacity is 1.30 MJ/(m³ K). In displacements as large as classical thermal motion's, the cubic forces are 47% of the harmonic ones. The strongest bonds set that figure, which says little of a loosely held atom. Over all the modes, most of which carry little heat, the phonons' widths are on average 62.9% of their frequencies, and would be 29.0% without four-phonon scattering. Four-phonon collisions make 44% of the scattering of those that carry the heat.", "Half of the heat is carried by phonons below 14 cm⁻¹, and nine tenths below 31, in a spectrum that reaches 135. Half is carried by free paths of over 5.1 nm, in modes that hold 0.43% of the heat capacity. Half is carried by phonons that are faster than 0.94 km/s, and half by those that live longer than 5.1 ps. These medians follow whichever modes still carry the heat, so more scattering can raise them.", "By frequency, in steps of 5 cm⁻¹ from zero, the shares of the heat are 11, 23, 24, 13, 11, 7, 3, 1, 1 and 0%, with 5% above 50. By branch, counted from the lowest at each wavevector, the first 6 carry 34, 18, 24, 8, 7 and 3%, and the other 18 together 6%.", "These are the 8 modes with the largest shares of the heat on this mesh of 1,445 wavevectors, each with its number of equivalent wavevectors, its frequency, speed and lifetime, and their joint share: branch 1 at q = (1/17, 0, 0), ×6, 5 cm⁻¹, 0.88 km/s, 85 ps, 9.6%; branch 3 at q = (1/17, 0, 1/5), ×12, 14 cm⁻¹, 2.0 km/s, 7.5 ps, 7.3%; branch 3 at q = (1/17, 0, 0), ×6, 12 cm⁻¹, 2.2 km/s, 8.2 ps, 6.0%; branch 3 at q = (0, 0, 1/5), ×2, 9 cm⁻¹, 2.0 km/s, 27 ps, 5.0%; branch 2 at q = (1/17, 0, 1/5), ×12, 8 cm⁻¹, 1.2 km/s, 13 ps, 4.8%; branch 1 at q = (1/17, 0, 1/5), ×12, 7 cm⁻¹, 0.94 km/s, 17 ps, 3.5%; branch 1 at q = (1/17, 1/17, 0), ×6, 9 cm⁻¹, 0.98 km/s, 22 ps, 2.3%; branch 1 at q = (1/17, 1/17, 1/5), ×12, 10 cm⁻¹, 0.97 km/s, 10 ps, 1.9%. The modes nearest Γ also stand for the longer waves that the mesh misses, so their shares, and those of the lowest frequencies, depend on the mesh. The four-phonon rates are sampled at random, so the lifetime and share of a mode that is scattered mostly that way can be far off.", "It would be 49% higher without four-phonon scattering, the same with one isotope of each element, and the same by relaxation times, which treat every collision as resisting the flow. Tunnelling between modes gives 60% of it, or 0.13 W/(m K), which is left out of the shares of the heat above. Our own correction for the longest sound waves, which phono3py's mesh samples poorly, gives 6% of the conductivity. In grains of 100 nm, whose walls scatter every phonon, it is 0.21 W/(m K), or 95% as much. That includes 0.13 W/(m K) of tunnelling, which was calculated again with the walls' scattering added to the modes' widths. Of the heat in those grains, tunnelling aside, half is carried below 14 cm⁻¹ and nine tenths below 32, and the lowest three branches carry 73%. Tunnelling isn't calculated again for the mean values without four-phonon scattering and with one isotope of each element, but is held at 0.13 W/(m K).", "By the fitted force constants, the lowest optical mode at Γ is 16 cm⁻¹, moving the atoms mostly perpendicular to c, with 51% of its kinetic energy on Ag (26% on Ag2 and 25% on Ag1) and 49% on I (25% on I1 and 24% on I2); and the lowest mode of the waves that double the cell, at A, is 11 cm⁻¹, moving the atoms mostly perpendicular to c, with 52% of its kinetic energy on I (26% on I1 and 26% on I2) and 48% on Ag (24% on Ag2 and 24% on Ag1). Under 40 cm⁻¹ the fit can be off by tens of cm⁻¹, and can hide a weak instability. A mode can be low because its atoms are heavy, so these shares needn't show which atom is held most loosely.", "At 600 K its phonons are strongly damped. Heat then also shifts their frequencies, which is left out, and can change the value by a third or more.", "A separate calculation of its harmonic spectrum, by frozen waves, found no imaginary mode at its own wavevectors."]}, "run_times": {"this_property": ["Drawing of randomly displaced supercells: 1 s on 4 vCPUs (AMD EPYC).", "r²SCAN+rVV10 single point, 112 runs: from 7 s (32 atoms, 2×2×2 k-mesh) to 57 s (40 atoms, 24 k-points) on 16 vCPUs, summing to 34 min.", "r²SCAN DFPT permittivity and Born charges with their ground state (8 atoms, 72 k-points, further k-points of its own for the field's response): 73 s on 4 vCPUs (Intel Xeon 6975P-C).", "phono3py and FourPhonon, phonon Boltzmann transport with three-phonon scattering and randomly sampled four-phonon processes, after a fit of force constants to given forces (8 atoms, 1,445 three-phonon q-points): 2.9 min on 16 vCPUs (AMD EPYC).", "Together these used 9.9 vCPU-hours."]}}